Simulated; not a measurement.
{"formula": "Ba4O3F", "space_group": "Pm-3m", "property": "orbital make-up of the electronic states", "method": {"name": "r²SCAN, with Löwdin's projections of the states", "program": "our DFT code", "known_error": "In our tests on 61 crystals, our DFT code and VASP agreed within 0.05 eV on a centre and 1 point on a share nine times in ten, but another choice of orbitals often changes a share by 10 to 60% of itself, and typically moves a centre by 0.1 eV, or by 0.3 for an early metal's d and 0.7 for a metal's p."}, "notes": ["Our DFT code projects the states on free atoms' orbitals, made orthogonal by Löwdin's method, and our own script averages over energy, so counts and shares are approximate.", "A shell's centre is the mean energy of the middle 80% of its filled states, over all its element's atoms, and its marks are the means around their 10% and 90% points. Its count includes its share of the bonds, so a formally empty shell has one too.", "What a shell has below the lowest energy that is counted, as in the 2s bands of N, O and F, is left out, so its count can be short.", "Energies are from the Fermi level, and states are counted down to −12 eV, or −17 for Ba 5p. A shell may have gaps between its marks, so its centre is a mean and needn't be a level. Weight in a distant band can pull a mark far out, and the centre too.", "Densities of states are of both spins, and are converged to about 5%, except beside narrow peaks and in dips. Those at the Fermi level are averaged over about 0.1 eV, so beside a steep edge they take in its tail.", "The rest of the states lies in shells that aren't named, such as most elements' outer s, or in no orbital, as between the atoms. Most metals' empty p shells aren't projected on, so their neighbours' counts and shares take in part of that weight.", "The empty d shell of Ba is projected on for the shares, and not for the counts.", "The d shell of Ba is wide enough to take in part of the neighbours' states, so its weight at the Fermi level can be too high.", "These states are calculated without spin–orbit coupling, which would split Ba 5p."], "values": {"filled_shells": {"Ba 5p": {"electrons_per_atom": 5.8, "centre_eV": -14.26, "lower_mark_eV": -15.1, "upper_mark_eV": -13.4}, "O 2p": {"electrons_per_atom": 5.3, "centre_eV": -3.86, "lower_mark_eV": -4.4, "upper_mark_eV": -3.3}, "F 2p": {"electrons_per_atom": 5.6, "centre_eV": -8.42, "lower_mark_eV": -8.8, "upper_mark_eV": -8.1}}, "states_at_the_fermi_level_per_eV_per_atom": 0.24, "mean_states_per_eV_per_atom_in_ranges_from_the_fermi_level": {"−1.5 to 0 eV": 0.083, "−0.3 to 0 eV": 0.21, "0 to 0.3 eV": 0.25, "0 to 1.5 eV": 0.46}, "shares_at_the_fermi_level_percent": {"Ba 5d": 94, "O 2p": 3, "the rest": 3}, "states_at_the_fermi_level_per_eV_per_atom_of_its_element": {"Ba 5d": 0.44, "O 2p": 0.02, "F 2p": 0.009}}, "structure": {"cell": {"a": 5.528}, "sites": [["Ba", "1a", 0, 0, 0], ["Ba", "3c", 0, 0.5, 0.5], ["O", "3d", 0.5, 0, 0], ["F", "1b", 0.5, 0.5, 0.5]], "relaxed_in": "r²SCAN", "starting_structure": "a calculated one from the Alexandria database"}, "ground_state": {"method": "r²SCAN", "program": "our DFT code", "energy_above_hull_meV_per_atom": 85, "magnetic_order": "none"}, "notes_on_the_results": {"notes": ["Within 1.5 eV of the Fermi level the density of states, per eV and atom and averaged over about 0.1 eV, is highest (0.93) at +1.45 eV. Unaveraged, it is under 0.002, as in a gap or a very light band, from about −2.96 to −0.91 eV."]}, "run_times": {"this_property": ["Our DFT code, r²SCAN single point with density of states, 2 runs (8 atoms, 7×7×7 k-mesh, 12×12×12 k-mesh for the density of states): 20 s each on 4 vCPUs (AMD EPYC).", "Of these, the runs added for the analysis of the shells (methods run: r²SCAN) used 80 vCPU-seconds.", "Of these, the runs added for the analysis of the Fermi level (methods run: r²SCAN) used 80 vCPU-seconds.", "A calculation may also rest on runs that weren't added for it."]}}